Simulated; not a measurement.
{"material": "amorphous Zn₀.₉Y₀.₁O₀.₆₄N₀.₂₇ on GaN", "family": "amorphous insulators on GaN and silicon carbide", "design": {"channel": "GaN", "host": "Zn", "guest": "Y", "share": 0.1, "nitrogen": 0.3}, "what": "one periodic stack of amorphous Zn₀.₉Y₀.₁O₀.₆₄N₀.₂₇ and GaN(0001), with two interfaces", "formula": "Ga120Y8Zn71H18N144O56", "method": "Quenched from the melt with the learned potential PET-MAD, and partly relaxed in r²SCAN with the channel's inner planes held. The barriers use this stack's line-up, HSE06 edges for the channel, and dielectric-dependent PBE0 edges for the vibrating glass. The channel is two mirrored halves, whose backs are capped with hydrogen and face each other across a gap.", "check_against_measurements": {"summary": "Barriers for holes were compared with 18 photoemission values from three groups, mostly of simple oxides on GaN. A change of insulator within one group's values was 0.63 eV off, against 1.03 eV for predicting no change, but among the metal oxides alone it was hardly better than predicting no change. Barriers for electrons failed the same check (1.6 eV off, no better than no change), and oxynitrides, the interface's own dipole and the other properties are unchecked.", "properties": {"barrier for holes": {"bar": "missed, with an error in a change of 0.63 eV, where 0.5 was allowed and predicting no change gives 1.03", "least_change_taken_as_resolved": "0.65 eV"}}, "failed": {"barrier for electrons": "an error in a change of 1.63 eV, against a bar of 0.50 and 1.60 for predicting no change"}}, "known_limit": "Against 12 measured cases on GaN and SiC, ten of this method's conduction edges were within about 0.8 eV, as often high as low. MgO's was about 3 eV too low, and that of an oxide of Al and Ti 1.5 eV too high. So a change in the barrier for electrons between insulators was no better than predicting none.", "caveats": ["By our own rule, a cell is partly crystallised if its cations' strongest Bragg peak is over half a perfect crystal's. Glassy ones have 0.15 to 0.4 of it, and some lie between.", "The hybrid's gaps of these glasses can miss those of real films by about 2 eV either way. Silica's is 9.9 eV against a measured 8.9 (Afanas'ev and Stesmans, 2000), and MgO's barriers on GaN are 2.3 eV for holes and 0.1 for electrons, against a measured 1.2 and 2.8 (Supardan and colleagues, 2019)."], "against_photoemission": "This very pair wasn't compared. In the check's ZnO on GaN, the barrier for holes is 0.71 eV below one group's measured value. Nitrogen moves the valence edge, and this design may miss by another amount.", "quench_ps": 14.4, "partly_crystallised": false, "strongest_bragg_peak_of_the_cations": 0.196, "barriers_ev": {"electrons": -1.124, "holes": 0.218}, "r2scan_gap_at_one_k_point_ev": 0.962, "largest_force_left_ev_angstrom": 0.075, "structure_from_learned_potential": {"lattice_angstrom": [[9.567, 5.524, 0.0], [-9.567, 5.524, 0.0], [0.0, 0.0, 51.529]], "sites_fractional": [["Ga", 0.9988, 0.5001, 0.5453], ["Ga", 0.1644, 0.8276, 0.547], ["Ga", 0.9959, 0.9983, 0.5462], ["Ga", 0.1604, 0.3299, 0.5439], ["Ga", 0.3314, 0.6684, 0.5421], ["Ga", 0.3242, 0.1614, 0.5447], ["Ga", 0.4938, 0.4989, 0.5443], ["Ga", 0.6602, 0.8268, 0.5448], ["Ga", 0.4927, 0.9995, 0.5425], ["Ga", 0.6635, 0.332, 0.5446], ["Ga", 0.827, 0.6644, 0.5439], ["Ga", 0.8281, 0.1637, 0.5425], ["N", 0.1633, 0.6655, 0.5314], ["N", 0.3248, 0.9967, 0.5318], ["N", 0.1603, 0.1635, 0.5321], ["N", 0.328, 0.4971, 0.5317], ["N", 0.5006, 0.8355, 0.5313], ["N", 0.4948, 0.3306, 0.533], ["N", 0.6605, 0.6631, 0.5319], ["N", 0.8278, 0.9947, 0.5324], ["N", 0.6622, 0.1666, 0.5316], ["N", 0.8288, 0.4981, 0.5323], ["N", 0.9971, 0.8313, 0.533], ["N", 0.9952, 0.3309, 0.5316], ["Ga", 0.1656, 0.667, 0.494], ["Ga", 0.3311, 0.999, 0.4941], ["Ga", 0.1655, 0.1659, 0.4943], ["Ga", 0.3326, 0.4993, 0.4939], ["Ga", 0.5008, 0.8338, 0.4936], ["Ga", 0.4993, 0.3328, 0.4945], ["Ga", 0.6661, 0.6664, 0.494], ["Ga", 0.8332, 0.9988, 0.4943], ["Ga", 0.6663, 0.1671, 0.4937], ["Ga", 0.8332, 0.4998, 0.4943], ["Ga", 0.0005, 0.8335, 0.4949], ["Ga", 0.9999, 0.3338, 0.494], ["N", 0.0, 0.5, 0.4817], ["N", 0.1667, 0.8333, 0.4817], ["N", 0.0, 0.0, 0.4817], ["N", 0.1667, 0.3333, 0.4817], ["N", 0.3333, 0.6667, 0.4817], ["N", 0.3333, 0.1667, 0.4817], ["N", 0.5, 0.5, 0.4817], ["N", 0.6667, 0.8333, 0.4817], ["N", 0.5, 0.0, 0.4817], ["N", 0.6667, 0.3333, 0.4817], ["N", 0.8333, 0.6667, 0.4817], ["N", 0.8333, 0.1667, 0.4817], ["Ga", 0.0, 0.5, 0.4437], ["Ga", 0.1667, 0.8333, 0.4437], ["Ga", 0.0, 0.0, 0.4437], ["Ga", 0.1667, 0.3333, 0.4437], ["Ga", 0.3333, 0.6667, 0.4437], ["Ga", 0.3333, 0.1667, 0.4437], ["Ga", 0.5, 0.5, 0.4437], ["Ga", 0.6667, 0.8333, 0.4437], ["Ga", 0.5, 0.0, 0.4437], ["Ga", 0.6667, 0.3333, 0.4437], ["Ga", 0.8333, 0.6667, 0.4437], ["Ga", 0.8333, 0.1667, 0.4437], ["N", 0.1667, 0.6667, 0.4313], ["N", 0.3333, 1.0, 0.4313], ["N", 0.1667, 0.1667, 0.4313], ["N", 0.3333, 0.5, 0.4313], ["N", 0.5, 0.8333, 0.4313], ["N", 0.5, 0.3333, 0.4313], ["N", 0.6667, 0.6667, 0.4313], ["N", 0.8333, 1.0, 0.4313], ["N", 0.6667, 0.1667, 0.4313], ["N", 0.8333, 0.5, 0.4313], ["N", 0.0, 0.8333, 0.4313], ["N", 1.0, 0.3333, 0.4313], ["Ga", 0.1667, 0.6667, 0.3933], ["Ga", 0.3333, 1.0, 0.3933], ["Ga", 0.1667, 0.1667, 0.3933], ["Ga", 0.3333, 0.5, 0.3933], ["Ga", 0.5, 0.8333, 0.3933], ["Ga", 0.5, 0.3333, 0.3933], ["Ga", 0.6667, 0.6667, 0.3933], ["Ga", 0.8333, 1.0, 0.3933], ["Ga", 0.6667, 0.1667, 0.3933], ["Ga", 0.8333, 0.5, 0.3933], ["Ga", 0.0, 0.8333, 0.3933], ["Ga", 1.0, 0.3333, 0.3933], ["N", 0.0, 0.5, 0.3809], ["N", 0.1667, 0.8333, 0.3809], ["N", 0.0, 0.0, 0.3809], ["N", 0.1667, 0.3333, 0.3809], ["N", 0.3333, 0.6667, 0.3809], ["N", 0.3333, 0.1667, 0.3809], ["N", 0.5, 0.5, 0.3809], ["N", 0.6667, 0.8333, 0.3809], ["N", 0.5, 0.0, 0.3809], ["N", 0.6667, 0.3333, 0.3809], ["N", 0.8333, 0.6667, 0.3809], ["N", 0.8333, 0.1667, 0.3809], ["Ga", 0.0, 0.5, 0.3429], ["Ga", 0.1667, 0.8333, 0.3429], ["Ga", 0.0, 0.0, 0.3429], ["Ga", 0.1667, 0.3333, 0.3429], ["Ga", 0.3333, 0.6667, 0.3429], ["Ga", 0.3333, 0.1667, 0.3429], ["Ga", 0.5, 0.5, 0.3429], ["Ga", 0.6667, 0.8333, 0.3429], ["Ga", 0.5, 0.0, 0.3429], ["Ga", 0.6667, 0.3333, 0.3429], ["Ga", 0.8333, 0.6667, 0.3429], ["Ga", 0.8333, 0.1667, 0.3429], ["N", 0.1667, 0.6667, 0.3305], ["N", 0.3333, 1.0, 0.3305], ["N", 0.1667, 0.1667, 0.3305], ["N", 0.3333, 0.5, 0.3305], ["N", 0.5, 0.8333, 0.3305], ["N", 0.5, 0.3333, 0.3305], ["N", 0.6667, 0.6667, 0.3305], ["N", 0.8333, 1.0, 0.3305], ["N", 0.6667, 0.1667, 0.3305], ["N", 0.8333, 0.5, 0.3305], ["N", 0.0, 0.8333, 0.3305], ["N", 1.0, 0.3333, 0.3305], ["H", 0.3333, 1.0, 0.3107], ["H", 0.1667, 0.1667, 0.3107], ["H", 0.3333, 0.5, 0.3107], ["H", 0.5, 0.8333, 0.3107], ["H", 0.6667, 0.6667, 0.3107], ["H", 0.6667, 0.1667, 0.3107], ["H", 0.8333, 0.5, 0.3107], ["H", 0.0, 0.8333, 0.3107], ["H", 1.0, 0.3333, 0.3107], ["Ga", 0.0017, 0.5012, 0.9977], ["Ga", 0.1739, 0.8377, 0.9978], ["Ga", 0.0025, 0.9962, 0.9987], ["Ga", 0.1651, 0.3301, 0.0032], ["Ga", 0.3313, 0.6639, 0.0014], ["Ga", 0.3349, 0.1695, 0.9992], ["Ga", 0.4992, 0.4991, 0.9999], ["Ga", 0.6701, 0.8309, 0.0003], ["Ga", 0.5009, 0.9991, 0.0007], ["Ga", 0.6671, 0.3313, 0.0001], ["Ga", 0.8337, 0.6625, 0.0014], ["Ga", 0.8336, 0.167, 0.9995], ["N", 0.1665, 0.6678, 0.0122], ["N", 0.3369, 0.0042, 0.0121], ["N", 0.1676, 0.1626, 0.0129], ["N", 0.3349, 0.4989, 0.0131], ["N", 0.5022, 0.8317, 0.0121], ["N", 0.5012, 0.3344, 0.0119], ["N", 0.6659, 0.6639, 0.0125], ["N", 0.835, 0.9988, 0.0121], ["N", 0.6667, 0.1655, 0.0126], ["N", 0.8339, 0.496, 0.0124], ["N", 0.0028, 0.8306, 0.012], ["N", 0.9985, 0.3344, 0.0127], ["Ga", 0.1656, 0.6668, 0.0499], ["Ga", 0.3332, 0.0003, 0.05], ["Ga", 0.1667, 0.1651, 0.0505], ["Ga", 0.3341, 0.5002, 0.0508], ["Ga", 0.5006, 0.8333, 0.0504], ["Ga", 0.5, 0.3332, 0.0501], ["Ga", 0.6665, 0.6663, 0.0505], ["Ga", 0.8342, 0.0003, 0.05], ["Ga", 0.667, 0.1667, 0.0504], ["Ga", 0.834, 0.4992, 0.0502], ["Ga", 0.0012, 0.8336, 0.0499], ["Ga", 0.999, 0.334, 0.0503], ["N", 0.0, 0.5, 0.0628], ["N", 0.1667, 0.8333, 0.0628], ["N", 0.0, 0.0, 0.0628], ["N", 0.1667, 0.3333, 0.0628], ["N", 0.3333, 0.6667, 0.0628], ["N", 0.3333, 0.1667, 0.0628], ["N", 0.5, 0.5, 0.0628], ["N", 0.6667, 0.8333, 0.0628], ["N", 0.5, 0.0, 0.0628], ["N", 0.6667, 0.3333, 0.0628], ["N", 0.8333, 0.6667, 0.0628], ["N", 0.8333, 0.1667, 0.0628], ["Ga", 0.0, 0.5, 0.1008], ["Ga", 0.1667, 0.8333, 0.1008], ["Ga", 0.0, 0.0, 0.1008], ["Ga", 0.1667, 0.3333, 0.1008], ["Ga", 0.3333, 0.6667, 0.1008], ["Ga", 0.3333, 0.1667, 0.1008], ["Ga", 0.5, 0.5, 0.1008], ["Ga", 0.6667, 0.8333, 0.1008], ["Ga", 0.5, 0.0, 0.1008], ["Ga", 0.6667, 0.3333, 0.1008], ["Ga", 0.8333, 0.6667, 0.1008], ["Ga", 0.8333, 0.1667, 0.1008], ["N", 0.1667, 0.6667, 0.1132], ["N", 0.3333, 1.0, 0.1132], ["N", 0.1667, 0.1667, 0.1132], ["N", 0.3333, 0.5, 0.1132], ["N", 0.5, 0.8333, 0.1132], ["N", 0.5, 0.3333, 0.1132], ["N", 0.6667, 0.6667, 0.1132], ["N", 0.8333, 1.0, 0.1132], ["N", 0.6667, 0.1667, 0.1132], ["N", 0.8333, 0.5, 0.1132], ["N", 0.0, 0.8333, 0.1132], ["N", 1.0, 0.3333, 0.1132], ["Ga", 0.1667, 0.6667, 0.1512], ["Ga", 0.3333, 1.0, 0.1512], ["Ga", 0.1667, 0.1667, 0.1512], ["Ga", 0.3333, 0.5, 0.1512], ["Ga", 0.5, 0.8333, 0.1512], ["Ga", 0.5, 0.3333, 0.1512], ["Ga", 0.6667, 0.6667, 0.1512], ["Ga", 0.8333, 1.0, 0.1512], ["Ga", 0.6667, 0.1667, 0.1512], ["Ga", 0.8333, 0.5, 0.1512], ["Ga", 0.0, 0.8333, 0.1512], ["Ga", 1.0, 0.3333, 0.1512], ["N", 0.0, 0.5, 0.1636], ["N", 0.1667, 0.8333, 0.1636], ["N", 0.0, 0.0, 0.1636], ["N", 0.1667, 0.3333, 0.1636], ["N", 0.3333, 0.6667, 0.1636], ["N", 0.3333, 0.1667, 0.1636], ["N", 0.5, 0.5, 0.1636], ["N", 0.6667, 0.8333, 0.1636], ["N", 0.5, 0.0, 0.1636], ["N", 0.6667, 0.3333, 0.1636], ["N", 0.8333, 0.6667, 0.1636], ["N", 0.8333, 0.1667, 0.1636], ["Ga", 0.0, 0.5, 0.2016], ["Ga", 0.1667, 0.8333, 0.2016], ["Ga", 0.0, 0.0, 0.2016], ["Ga", 0.1667, 0.3333, 0.2016], ["Ga", 0.3333, 0.6667, 0.2016], ["Ga", 0.3333, 0.1667, 0.2016], ["Ga", 0.5, 0.5, 0.2016], ["Ga", 0.6667, 0.8333, 0.2016], ["Ga", 0.5, 0.0, 0.2016], ["Ga", 0.6667, 0.3333, 0.2016], ["Ga", 0.8333, 0.6667, 0.2016], ["Ga", 0.8333, 0.1667, 0.2016], ["N", 0.1667, 0.6667, 0.214], ["N", 0.3333, 1.0, 0.214], ["N", 0.1667, 0.1667, 0.214], ["N", 0.3333, 0.5, 0.214], ["N", 0.5, 0.8333, 0.214], ["N", 0.5, 0.3333, 0.214], ["N", 0.6667, 0.6667, 0.214], ["N", 0.8333, 1.0, 0.214], ["N", 0.6667, 0.1667, 0.214], ["N", 0.8333, 0.5, 0.214], ["N", 0.0, 0.8333, 0.214], ["N", 1.0, 0.3333, 0.214], ["H", 0.3333, 1.0, 0.2338], ["H", 0.1667, 0.1667, 0.2338], ["H", 0.3333, 0.5, 0.2338], ["H", 0.5, 0.8333, 0.2338], ["H", 0.6667, 0.6667, 0.2338], ["H", 0.6667, 0.1667, 0.2338], ["H", 0.8333, 0.5, 0.2338], ["H", 0.0, 0.8333, 0.2338], ["H", 1.0, 0.3333, 0.2338], ["Zn", 0.0415, 0.3598, 0.9], ["Zn", 0.0529, 0.6823, 0.7423], ["Zn", 0.177, 0.2461, 0.7363], ["N", 0.4926, 0.9443, 0.7984], ["O", 0.3886, 0.3538, 0.8074], ["Zn", 0.4792, 0.3211, 0.5941], ["O", 0.3136, 0.1612, 0.5812], ["O", 0.6179, 0.0007, 0.6211], ["O", 0.0615, 0.0164, 0.7969], ["Y", 0.0611, 0.8948, 0.8877], ["Zn", 0.4639, 0.3377, 0.7707], ["Y", 0.5878, 0.2283, 0.7024], ["Zn", 0.0799, 0.3637, 0.8441], ["Zn", 0.7626, 0.1238, 0.6468], ["Zn", 0.8389, 0.334, 0.9498], ["Zn", 0.6518, 0.1533, 0.595], ["O", 0.8159, 0.1537, 0.5791], ["Zn", 0.3174, 0.3405, 0.9462], ["Zn", 0.6668, 0.6263, 0.7931], ["N", 0.996, 0.1962, 0.7263], ["Zn", 0.1575, 0.479, 0.9499], ["O", 0.852, 0.3242, 0.9096], ["Zn", 0.5096, 0.2294, 0.6422], ["O", 0.6871, 0.1112, 0.715], ["Zn", 0.4121, 0.5589, 0.7577], ["O", 0.5426, 0.6869, 0.8096], ["Zn", 0.6014, 0.8621, 0.7889], ["Zn", 0.6357, 0.8579, 0.6747], ["N", 0.1237, 0.2085, 0.6381], ["Zn", 0.8545, 0.1139, 0.7549], ["N", 0.8298, 0.1662, 0.962], ["N", 0.0404, 0.8858, 0.6682], ["N", 0.0577, 0.2482, 0.8723], ["Y", 0.8946, 0.5439, 0.9024], ["N", 0.2364, 0.4136, 0.9186], ["O", 0.556, 0.7232, 0.7069], ["N", 0.0979, 0.8717, 0.7361], ["O", 0.3286, 0.654, 0.9653], ["Zn", 0.8636, 0.8227, 0.9498], ["Zn", 0.5436, 0.469, 0.8876], ["O", 0.8996, 0.2983, 0.7681], ["O", 0.4364, 0.8065, 0.669], ["Zn", 0.3138, 0.5035, 0.5945], ["O", 0.6808, 0.484, 0.9115], ["O", 0.9605, 0.7511, 0.9197], ["N", 0.5029, 0.3901, 0.6301], ["O", 0.9365, 0.6648, 0.866], ["Y", 0.3287, 0.6715, 0.7058], ["Zn", 0.9898, 0.8443, 0.7042], ["Zn", 0.7744, 0.7145, 0.8564], ["N", 0.1, 0.5703, 0.7215], ["N", 0.3639, 0.0411, 0.6352], ["Zn", 0.4013, 0.6386, 0.6472], ["O", 0.4537, 0.7593, 0.9191], ["Zn", 0.8738, 0.5571, 0.8334], ["N", 0.1943, 0.8542, 0.9608], ["N", 0.163, 0.8191, 0.5845], ["Zn", 0.1727, 0.6542, 0.5972], ["Zn", 0.5803, 0.944, 0.7352], ["O", 0.3859, 0.8573, 0.7299], ["O", 0.35, 0.6829, 0.5775], ["Zn", 0.3965, 0.314, 0.841], ["Zn", 0.0011, 0.8323, 0.5901], ["N", 0.2456, 0.5661, 0.6238], ["O", 0.983, 0.5392, 0.665], ["Y", 0.1713, 0.697, 0.8529], ["O", 0.3628, 0.0862, 0.6954], ["Zn", 0.2934, 0.5973, 0.9044], ["Zn", 0.9938, 0.0328, 0.6565], ["O", 0.2883, 0.4953, 0.6762], ["Zn", 0.4979, 0.1591, 0.9473], ["Zn", 0.9458, 0.9019, 0.8227], ["N", 0.0033, 0.5066, 0.9599], ["O", 0.8137, 0.6617, 0.5805], ["O", 0.6721, 0.8204, 0.9625], ["N", 0.0005, 0.4988, 0.5815], ["O", 0.6606, 0.3258, 0.9634], ["N", 0.5766, 0.5416, 0.7608], ["Zn", 0.1328, 0.1588, 0.6003], ["Zn", 0.641, 0.6247, 0.6831], ["O", 0.1602, 0.3214, 0.9677], ["Zn", 0.8159, 0.9867, 0.5916], ["N", 0.817, 0.0177, 0.6686], ["Zn", 0.9682, 0.7064, 0.6531], ["Zn", 0.0434, 0.3855, 0.7297], ["O", 0.2416, 0.9046, 0.8705], ["Zn", 0.9777, 0.3262, 0.5936], ["Y", 0.0545, 0.4808, 0.7909], ["O", 0.1427, 0.721, 0.807], ["Zn", 0.6598, 0.4906, 0.9481], ["Zn", 0.1845, 0.2162, 0.7976], ["Zn", 0.8561, 0.1113, 0.7007], ["O", 0.6666, 0.246, 0.6626], ["O", 0.823, 0.6483, 0.9654], ["N", 0.7133, 0.9181, 0.7575], ["Zn", 0.9363, 0.5147, 0.7006], ["O", 0.1354, 0.3503, 0.8087], ["Zn", 0.8952, 0.0746, 0.8738], ["Zn", 0.811, 0.4117, 0.6452], ["Zn", 0.7076, 0.7829, 0.7339], ["O", 0.8191, 0.5786, 0.6295], ["N", 0.6031, 0.6605, 0.8743], ["N", 0.8214, 0.6867, 0.8172], ["Y", 0.6467, 0.614, 0.6127], ["O", 0.4829, 0.4971, 0.5808], ["O", 0.9826, 0.4706, 0.8326], ["O", 0.2967, 0.5969, 0.8423], ["Zn", 0.6757, 0.9923, 0.9538], ["Zn", 0.3701, 0.1011, 0.8882], ["Zn", 0.9899, 0.1527, 0.9553], ["Zn", 0.4922, 0.6636, 0.8469], ["Zn", 0.3097, 0.9914, 0.5989], ["Zn", 0.3151, 0.3048, 0.6384], ["O", 0.5483, 0.4293, 0.6974], ["Zn", 0.8476, 0.5124, 0.5936], ["Zn", 0.2406, 0.9973, 0.6643], ["O", 0.2938, 0.4531, 0.729], ["O", 0.7929, 0.7055, 0.7105], ["N", 0.9862, 0.9936, 0.5838], ["Zn", 0.6061, 0.8085, 0.8946], ["O", 0.1191, 0.5777, 0.8905], ["O", 0.1537, 0.3278, 0.5804], ["Zn", 0.323, 0.7874, 0.7911], ["O", 0.4971, 0.5007, 0.9624], ["N", 0.0089, 0.997, 0.9616], ["Zn", 0.179, 0.0114, 0.9467], ["N", 0.4022, 0.2872, 0.875], ["O", 0.3476, 0.1891, 0.962], ["O", 0.2623, 0.1966, 0.7623], ["Zn", 0.2845, 0.9508, 0.7218], ["O", 0.6023, 0.6875, 0.6503], ["Zn", 0.343, 0.8258, 0.9487], ["Zn", 0.1137, 0.9881, 0.7635], ["Zn", 0.3807, 0.4292, 0.6982], ["O", 0.2865, 0.5988, 0.7778], ["Zn", 0.4486, 0.9374, 0.6448], ["Zn", 0.3379, 0.5195, 0.8089], ["O", 0.5067, 0.9947, 0.9639], ["Zn", 0.9768, 0.7157, 0.794], ["O", 0.6588, 0.3281, 0.5821], ["O", 0.7278, 0.0031, 0.8929], ["Zn", 0.5303, 0.0934, 0.7793], ["O", 0.1961, 0.0816, 0.9097], ["Zn", 0.2255, 0.2656, 0.8909], ["Zn", 0.687, 0.1446, 0.9038], ["Y", 0.0994, 0.4062, 0.6503], ["O", 0.5084, 0.1102, 0.9121], ["O", 0.8908, 0.2999, 0.6293], ["O", 0.5745, 0.2498, 0.7607], ["O", 0.7681, 0.4222, 0.7205], ["Zn", 0.5025, 0.8502, 0.5931], ["O", 0.9199, 0.9214, 0.8587], ["O", 0.9234, 0.5647, 0.77], ["Zn", 0.6691, 0.5218, 0.7302], ["Zn", 0.781, 0.3693, 0.7567], ["Zn", 0.0245, 0.6877, 0.9519], ["O", 0.4829, 0.004, 0.5783], ["O", 0.652, 0.8141, 0.5822], ["Zn", 0.494, 0.6659, 0.9489]]}, "structure_after_r2scan": {"lattice_angstrom": [[9.567, 5.524, 0.0], [-9.567, 5.524, 0.0], [0.0, 0.0, 51.529]], "sites_fractional": [["Ga", 0.0014, 0.5027, 0.5453], ["Ga", 0.1663, 0.8301, 0.5471], ["Ga", 0.9969, 0.0012, 0.5469], ["Ga", 0.163, 0.3324, 0.5442], ["Ga", 0.3335, 0.6705, 0.542], ["Ga", 0.3263, 0.1639, 0.5449], ["Ga", 0.4962, 0.5017, 0.5445], ["Ga", 0.663, 0.8295, 0.545], ["Ga", 0.495, 0.0016, 0.5427], ["Ga", 0.6659, 0.3346, 0.5447], ["Ga", 0.8289, 0.6669, 0.5439], ["Ga", 0.8307, 0.1665, 0.5426], ["N", 0.1656, 0.6683, 0.5314], ["N", 0.3272, 0.9992, 0.532], ["N", 0.1619, 0.1654, 0.5324], ["N", 0.3302, 0.4993, 0.5318], ["N", 0.5029, 0.8378, 0.5313], ["N", 0.4969, 0.333, 0.5331], ["N", 0.6625, 0.6656, 0.5318], ["N", 0.8299, 0.9972, 0.5325], ["N", 0.6643, 0.1689, 0.5317], ["N", 0.8311, 0.5006, 0.5323], ["N", 0.999, 0.8344, 0.5332], ["N", 0.9979, 0.3335, 0.5316], ["Ga", 0.1659, 0.6674, 0.4941], ["Ga", 0.3313, 0.9993, 0.4943], ["Ga", 0.1656, 0.166, 0.4945], ["Ga", 0.3328, 0.4994, 0.494], ["Ga", 0.5012, 0.8343, 0.4937], ["Ga", 0.4995, 0.3331, 0.4946], ["Ga", 0.6663, 0.6667, 0.494], ["Ga", 0.8333, 0.999, 0.4944], ["Ga", 0.6664, 0.1673, 0.4938], ["Ga", 0.8334, 0.5001, 0.4944], ["Ga", 0.0008, 0.8341, 0.495], ["Ga", 0.0003, 0.3341, 0.494], ["N", 0.0, 0.5, 0.4817], ["N", 0.1667, 0.8333, 0.4817], ["N", 0.0, 0.0, 0.4817], ["N", 0.1667, 0.3333, 0.4817], ["N", 0.3333, 0.6667, 0.4817], ["N", 0.3333, 0.1667, 0.4817], ["N", 0.5, 0.5, 0.4817], ["N", 0.6667, 0.8333, 0.4817], ["N", 0.5, 0.0, 0.4817], ["N", 0.6667, 0.3333, 0.4817], ["N", 0.8333, 0.6667, 0.4817], ["N", 0.8333, 0.1667, 0.4817], ["Ga", 0.0, 0.5, 0.4437], ["Ga", 0.1667, 0.8333, 0.4437], ["Ga", 0.0, 0.0, 0.4437], ["Ga", 0.1667, 0.3333, 0.4437], ["Ga", 0.3333, 0.6667, 0.4437], ["Ga", 0.3333, 0.1667, 0.4437], ["Ga", 0.5, 0.5, 0.4437], ["Ga", 0.6667, 0.8333, 0.4437], ["Ga", 0.5, 0.0, 0.4437], ["Ga", 0.6667, 0.3333, 0.4437], ["Ga", 0.8333, 0.6667, 0.4437], ["Ga", 0.8333, 0.1667, 0.4437], ["N", 0.1667, 0.6667, 0.4313], ["N", 0.3333, 1.0, 0.4313], ["N", 0.1667, 0.1667, 0.4313], ["N", 0.3333, 0.5, 0.4313], ["N", 0.5, 0.8333, 0.4313], ["N", 0.5, 0.3333, 0.4313], ["N", 0.6667, 0.6667, 0.4313], ["N", 0.8333, 1.0, 0.4313], ["N", 0.6667, 0.1667, 0.4313], ["N", 0.8333, 0.5, 0.4313], ["N", 0.0, 0.8333, 0.4313], ["N", 1.0, 0.3333, 0.4313], ["Ga", 0.1667, 0.6667, 0.3933], ["Ga", 0.3333, 1.0, 0.3933], ["Ga", 0.1667, 0.1667, 0.3933], ["Ga", 0.3333, 0.5, 0.3933], ["Ga", 0.5, 0.8333, 0.3933], ["Ga", 0.5, 0.3333, 0.3933], ["Ga", 0.6667, 0.6667, 0.3933], ["Ga", 0.8333, 1.0, 0.3933], ["Ga", 0.6667, 0.1667, 0.3933], ["Ga", 0.8333, 0.5, 0.3933], ["Ga", 0.0, 0.8333, 0.3933], ["Ga", 1.0, 0.3333, 0.3933], ["N", 0.0, 0.5, 0.3809], ["N", 0.1667, 0.8333, 0.3809], ["N", 0.0, 0.0, 0.3809], ["N", 0.1667, 0.3333, 0.3809], ["N", 0.3333, 0.6667, 0.3809], ["N", 0.3333, 0.1667, 0.3809], ["N", 0.5, 0.5, 0.3809], ["N", 0.6667, 0.8333, 0.3809], ["N", 0.5, 0.0, 0.3809], ["N", 0.6667, 0.3333, 0.3809], ["N", 0.8333, 0.6667, 0.3809], ["N", 0.8333, 0.1667, 0.3809], ["Ga", 0.0, 0.5, 0.3429], ["Ga", 0.1667, 0.8333, 0.3429], ["Ga", 0.0, 0.0, 0.3429], ["Ga", 0.1667, 0.3333, 0.3429], ["Ga", 0.3333, 0.6667, 0.3429], ["Ga", 0.3333, 0.1667, 0.3429], ["Ga", 0.5, 0.5, 0.3429], ["Ga", 0.6667, 0.8333, 0.3429], ["Ga", 0.5, 0.0, 0.3429], ["Ga", 0.6667, 0.3333, 0.3429], ["Ga", 0.8333, 0.6667, 0.3429], ["Ga", 0.8333, 0.1667, 0.3429], ["N", 0.1667, 0.6667, 0.3305], ["N", 0.3333, 1.0, 0.3305], ["N", 0.1667, 0.1667, 0.3305], ["N", 0.3333, 0.5, 0.3305], ["N", 0.5, 0.8333, 0.3305], ["N", 0.5, 0.3333, 0.3305], ["N", 0.6667, 0.6667, 0.3305], ["N", 0.8333, 1.0, 0.3305], ["N", 0.6667, 0.1667, 0.3305], ["N", 0.8333, 0.5, 0.3305], ["N", 0.0, 0.8333, 0.3305], ["N", 1.0, 0.3333, 0.3305], ["H", 0.3333, 1.0, 0.3107], ["H", 0.1667, 0.1667, 0.3107], ["H", 0.3333, 0.5, 0.3107], ["H", 0.5, 0.8333, 0.3107], ["H", 0.6667, 0.6667, 0.3107], ["H", 0.6667, 0.1667, 0.3107], ["H", 0.8333, 0.5, 0.3107], ["H", 0.0, 0.8333, 0.3107], ["H", 1.0, 0.3333, 0.3107], ["Ga", 0.0037, 0.5023, 0.9978], ["Ga", 0.1758, 0.8386, 0.9978], ["Ga", 0.0037, 0.9973, 0.9987], ["Ga", 0.1666, 0.3305, 0.0031], ["Ga", 0.3329, 0.6643, 0.0015], ["Ga", 0.3368, 0.1704, 0.9993], ["Ga", 0.5011, 0.4998, 0.0], ["Ga", 0.6719, 0.8319, 0.0002], ["Ga", 0.5028, 0.9997, 0.0007], ["Ga", 0.6688, 0.332, 0.0003], ["Ga", 0.8353, 0.6636, 0.0016], ["Ga", 0.835, 0.1673, 0.9993], ["N", 0.1684, 0.6687, 0.0123], ["N", 0.3389, 0.0051, 0.0121], ["N", 0.1692, 0.1633, 0.0129], ["N", 0.3363, 0.4992, 0.0131], ["N", 0.5038, 0.8322, 0.0122], ["N", 0.5031, 0.3353, 0.0121], ["N", 0.6676, 0.665, 0.0126], ["N", 0.8364, 0.9996, 0.0121], ["N", 0.6684, 0.1661, 0.0126], ["N", 0.8357, 0.497, 0.0125], ["N", 0.0045, 0.8318, 0.012], ["N", 1.0, 0.3349, 0.0126], ["Ga", 0.1658, 0.6669, 0.05], ["Ga", 0.3335, 0.0005, 0.05], ["Ga", 0.1668, 0.1652, 0.0505], ["Ga", 0.3341, 0.5002, 0.0508], ["Ga", 0.5008, 0.8335, 0.0503], ["Ga", 0.5002, 0.3333, 0.0502], ["Ga", 0.6666, 0.6665, 0.0505], ["Ga", 0.8343, 0.0004, 0.05], ["Ga", 0.6672, 0.1667, 0.0503], ["Ga", 0.8342, 0.4993, 0.0502], ["Ga", 0.0014, 0.8338, 0.0499], ["Ga", 0.999, 0.334, 0.0503], ["N", 0.0, 0.5, 0.0628], ["N", 0.1667, 0.8333, 0.0628], ["N", 0.0, 0.0, 0.0628], ["N", 0.1667, 0.3333, 0.0628], ["N", 0.3333, 0.6667, 0.0628], ["N", 0.3333, 0.1667, 0.0628], ["N", 0.5, 0.5, 0.0628], ["N", 0.6667, 0.8333, 0.0628], ["N", 0.5, 0.0, 0.0628], ["N", 0.6667, 0.3333, 0.0628], ["N", 0.8333, 0.6667, 0.0628], ["N", 0.8333, 0.1667, 0.0628], ["Ga", 0.0, 0.5, 0.1008], ["Ga", 0.1667, 0.8333, 0.1008], ["Ga", 0.0, 0.0, 0.1008], ["Ga", 0.1667, 0.3333, 0.1008], ["Ga", 0.3333, 0.6667, 0.1008], ["Ga", 0.3333, 0.1667, 0.1008], ["Ga", 0.5, 0.5, 0.1008], ["Ga", 0.6667, 0.8333, 0.1008], ["Ga", 0.5, 0.0, 0.1008], ["Ga", 0.6667, 0.3333, 0.1008], ["Ga", 0.8333, 0.6667, 0.1008], ["Ga", 0.8333, 0.1667, 0.1008], ["N", 0.1667, 0.6667, 0.1132], ["N", 0.3333, 1.0, 0.1132], ["N", 0.1667, 0.1667, 0.1132], ["N", 0.3333, 0.5, 0.1132], ["N", 0.5, 0.8333, 0.1132], ["N", 0.5, 0.3333, 0.1132], ["N", 0.6667, 0.6667, 0.1132], ["N", 0.8333, 1.0, 0.1132], ["N", 0.6667, 0.1667, 0.1132], ["N", 0.8333, 0.5, 0.1132], ["N", 0.0, 0.8333, 0.1132], ["N", 1.0, 0.3333, 0.1132], ["Ga", 0.1667, 0.6667, 0.1512], ["Ga", 0.3333, 1.0, 0.1512], ["Ga", 0.1667, 0.1667, 0.1512], ["Ga", 0.3333, 0.5, 0.1512], ["Ga", 0.5, 0.8333, 0.1512], ["Ga", 0.5, 0.3333, 0.1512], ["Ga", 0.6667, 0.6667, 0.1512], ["Ga", 0.8333, 1.0, 0.1512], ["Ga", 0.6667, 0.1667, 0.1512], ["Ga", 0.8333, 0.5, 0.1512], ["Ga", 0.0, 0.8333, 0.1512], ["Ga", 1.0, 0.3333, 0.1512], ["N", 0.0, 0.5, 0.1636], ["N", 0.1667, 0.8333, 0.1636], ["N", 0.0, 0.0, 0.1636], ["N", 0.1667, 0.3333, 0.1636], ["N", 0.3333, 0.6667, 0.1636], ["N", 0.3333, 0.1667, 0.1636], ["N", 0.5, 0.5, 0.1636], ["N", 0.6667, 0.8333, 0.1636], ["N", 0.5, 0.0, 0.1636], ["N", 0.6667, 0.3333, 0.1636], ["N", 0.8333, 0.6667, 0.1636], ["N", 0.8333, 0.1667, 0.1636], ["Ga", 0.0, 0.5, 0.2016], ["Ga", 0.1667, 0.8333, 0.2016], ["Ga", 0.0, 0.0, 0.2016], ["Ga", 0.1667, 0.3333, 0.2016], ["Ga", 0.3333, 0.6667, 0.2016], ["Ga", 0.3333, 0.1667, 0.2016], ["Ga", 0.5, 0.5, 0.2016], ["Ga", 0.6667, 0.8333, 0.2016], ["Ga", 0.5, 0.0, 0.2016], ["Ga", 0.6667, 0.3333, 0.2016], ["Ga", 0.8333, 0.6667, 0.2016], ["Ga", 0.8333, 0.1667, 0.2016], ["N", 0.1667, 0.6667, 0.214], ["N", 0.3333, 1.0, 0.214], ["N", 0.1667, 0.1667, 0.214], ["N", 0.3333, 0.5, 0.214], ["N", 0.5, 0.8333, 0.214], ["N", 0.5, 0.3333, 0.214], ["N", 0.6667, 0.6667, 0.214], ["N", 0.8333, 1.0, 0.214], ["N", 0.6667, 0.1667, 0.214], ["N", 0.8333, 0.5, 0.214], ["N", 0.0, 0.8333, 0.214], ["N", 1.0, 0.3333, 0.214], ["H", 0.3333, 1.0, 0.2338], ["H", 0.1667, 0.1667, 0.2338], ["H", 0.3333, 0.5, 0.2338], ["H", 0.5, 0.8333, 0.2338], ["H", 0.6667, 0.6667, 0.2338], ["H", 0.6667, 0.1667, 0.2338], ["H", 0.8333, 0.5, 0.2338], ["H", 0.0, 0.8333, 0.2338], ["H", 1.0, 0.3333, 0.2338], ["Zn", 0.0491, 0.3657, 0.9006], ["Zn", 0.0807, 0.6987, 0.7423], ["Zn", 0.1939, 0.2509, 0.7383], ["N", 0.5134, 0.9583, 0.8006], ["O", 0.4106, 0.3754, 0.8087], ["Zn", 0.4839, 0.3269, 0.5939], ["O", 0.3179, 0.1656, 0.5813], ["O", 0.6383, 0.0108, 0.6205], ["O", 0.0862, 0.032, 0.7989], ["Y", 0.0699, 0.8995, 0.8883], ["Zn", 0.4876, 0.3568, 0.7727], ["Y", 0.6076, 0.2496, 0.701], ["Zn", 0.0695, 0.3521, 0.844], ["Zn", 0.7793, 0.1387, 0.6471], ["Zn", 0.8423, 0.3357, 0.95], ["Zn", 0.6582, 0.1592, 0.5945], ["O", 0.8229, 0.1617, 0.5789], ["Zn", 0.3208, 0.3419, 0.9464], ["Zn", 0.6859, 0.6416, 0.7938], ["N", 0.0186, 0.2152, 0.7271], ["Zn", 0.1616, 0.4808, 0.9498], ["O", 0.8587, 0.3286, 0.9097], ["Zn", 0.5203, 0.2384, 0.6411], ["O", 0.7059, 0.1352, 0.7158], ["Zn", 0.4287, 0.5723, 0.7587], ["O", 0.5665, 0.7054, 0.8108], ["Zn", 0.6225, 0.8768, 0.7894], ["Zn", 0.6558, 0.8708, 0.6745], ["N", 0.137, 0.2215, 0.6388], ["Zn", 0.8765, 0.1347, 0.7559], ["N", 0.8318, 0.1664, 0.9619], ["N", 0.0564, 0.8989, 0.6694], ["N", 0.0624, 0.2504, 0.8733], ["Y", 0.9002, 0.5469, 0.9026], ["N", 0.2445, 0.4173, 0.9187], ["O", 0.5733, 0.7343, 0.7069], ["N", 0.1204, 0.8887, 0.7375], ["O", 0.3315, 0.6543, 0.9655], ["Zn", 0.8675, 0.8232, 0.9493], ["Zn", 0.5516, 0.474, 0.8881], ["O", 0.9127, 0.3071, 0.7715], ["O", 0.4562, 0.8223, 0.6685], ["Zn", 0.3204, 0.5099, 0.5947], ["O", 0.6871, 0.4855, 0.9122], ["O", 0.9636, 0.7537, 0.92], ["N", 0.5156, 0.4013, 0.6299], ["O", 0.9461, 0.6699, 0.8666], ["Y", 0.3552, 0.6992, 0.7051], ["Zn", 0.0096, 0.8595, 0.7059], ["Zn", 0.7885, 0.7203, 0.8571], ["N", 0.1266, 0.5914, 0.7198], ["N", 0.3761, 0.0487, 0.6348], ["Zn", 0.4172, 0.6504, 0.6473], ["O", 0.4594, 0.7617, 0.9197], ["Zn", 0.8895, 0.5671, 0.8335], ["N", 0.1978, 0.8551, 0.9609], ["N", 0.1668, 0.8242, 0.5846], ["Zn", 0.1791, 0.6603, 0.5975], ["Zn", 0.601, 0.9726, 0.7372], ["O", 0.4076, 0.8772, 0.7305], ["O", 0.353, 0.6863, 0.5772], ["Zn", 0.4124, 0.326, 0.8418], ["Zn", 0.0049, 0.8381, 0.5906], ["N", 0.2593, 0.578, 0.6243], ["O", 0.9945, 0.5498, 0.6653], ["Y", 0.1869, 0.7057, 0.8539], ["O", 0.3818, 0.1042, 0.6957], ["Zn", 0.3018, 0.6006, 0.9044], ["Zn", 0.0108, 0.0471, 0.658], ["O", 0.3054, 0.5112, 0.6771], ["Zn", 0.5005, 0.1591, 0.9478], ["Zn", 0.9642, 0.9136, 0.8238], ["N", 0.0073, 0.5086, 0.96], ["O", 0.8175, 0.6654, 0.5803], ["O", 0.6756, 0.8217, 0.9625], ["N", 0.0069, 0.5045, 0.5816], ["O", 0.6633, 0.3261, 0.9637], ["N", 0.5953, 0.5586, 0.7615], ["Zn", 0.1378, 0.1645, 0.6012], ["Zn", 0.6602, 0.638, 0.6836], ["O", 0.1631, 0.3227, 0.9676], ["Zn", 0.8159, 0.9939, 0.5936], ["N", 0.8344, 0.0352, 0.6696], ["Zn", 0.9796, 0.7186, 0.6537], ["Zn", 0.0884, 0.4107, 0.7268], ["O", 0.2516, 0.9111, 0.8714], ["Zn", 0.9861, 0.3322, 0.5938], ["Y", 0.0726, 0.4912, 0.7917], ["O", 0.1591, 0.731, 0.8089], ["Zn", 0.6636, 0.4914, 0.9487], ["Zn", 0.2068, 0.2331, 0.7987], ["Zn", 0.8723, 0.1295, 0.7019], ["O", 0.6807, 0.2573, 0.6612], ["O", 0.8262, 0.65, 0.9656], ["N", 0.7334, 0.9381, 0.7577], ["Zn", 0.9538, 0.5281, 0.7013], ["O", 0.1543, 0.3634, 0.8105], ["Zn", 0.901, 0.0759, 0.8759], ["Zn", 0.8272, 0.4252, 0.6444], ["Zn", 0.7237, 0.8019, 0.7338], ["O", 0.8326, 0.5923, 0.6296], ["N", 0.6182, 0.6673, 0.8754], ["N", 0.8415, 0.7008, 0.8176], ["Y", 0.6559, 0.6237, 0.6125], ["O", 0.4884, 0.5028, 0.5809], ["O", 0.9937, 0.4758, 0.8331], ["O", 0.325, 0.6265, 0.843], ["Zn", 0.678, 0.9923, 0.9528], ["Zn", 0.3774, 0.1053, 0.8887], ["Zn", 0.9933, 0.1547, 0.9546], ["Zn", 0.5179, 0.6891, 0.8478], ["Zn", 0.3148, 0.9964, 0.599], ["Zn", 0.3288, 0.318, 0.6389], ["O", 0.5663, 0.445, 0.6983], ["Zn", 0.8547, 0.5196, 0.5936], ["Zn", 0.2569, 0.01, 0.6647], ["O", 0.3083, 0.4616, 0.7304], ["O", 0.8111, 0.7218, 0.7112], ["N", 0.9871, 0.9992, 0.5848], ["Zn", 0.6161, 0.8103, 0.8964], ["O", 0.1269, 0.5821, 0.8912], ["O", 0.1604, 0.3333, 0.5806], ["Zn", 0.3419, 0.8004, 0.7939], ["O", 0.5002, 0.5014, 0.9626], ["N", 0.0109, 0.9978, 0.9616], ["Zn", 0.1828, 0.0135, 0.9471], ["N", 0.4096, 0.2912, 0.8758], ["O", 0.3508, 0.1905, 0.9623], ["O", 0.2853, 0.2097, 0.7642], ["Zn", 0.3071, 0.9727, 0.7228], ["O", 0.6192, 0.7005, 0.6507], ["Zn", 0.3466, 0.8258, 0.9489], ["Zn", 0.1371, 0.9994, 0.7659], ["Zn", 0.3988, 0.4464, 0.6991], ["O", 0.3052, 0.6116, 0.7794], ["Zn", 0.4674, 0.9508, 0.644], ["Zn", 0.3568, 0.5373, 0.811], ["O", 0.5098, 0.995, 0.9641], ["Zn", 0.9947, 0.7255, 0.7942], ["O", 0.6643, 0.3332, 0.5822], ["O", 0.7394, 0.0055, 0.8969], ["Zn", 0.5539, 0.1131, 0.7831], ["O", 0.2028, 0.0863, 0.9102], ["Zn", 0.2324, 0.2694, 0.8916], ["Zn", 0.6944, 0.1484, 0.9052], ["Y", 0.1148, 0.4209, 0.6513], ["O", 0.5147, 0.1126, 0.9126], ["O", 0.909, 0.3131, 0.6296], ["O", 0.6025, 0.2733, 0.7661], ["O", 0.7856, 0.4365, 0.7215], ["Zn", 0.5065, 0.8526, 0.5929], ["O", 0.9299, 0.928, 0.8597], ["O", 0.9506, 0.5804, 0.7697], ["Zn", 0.6903, 0.5394, 0.7313], ["Zn", 0.8041, 0.3819, 0.757], ["Zn", 0.0265, 0.6891, 0.9522], ["O", 0.4887, 0.0073, 0.5786], ["O", 0.6566, 0.8181, 0.5823], ["Zn", 0.4972, 0.6664, 0.9493]]}, "definitions": "The barrier for holes is the channel's valence edge less the insulator's, and that for electrons is the insulator's conduction edge less the channel's. By our own rule, the glass's valence edge passes over one filled level for every 20 anions, which in oxides usually puts it 0.2 to 0.7 eV under the highest, and with nitrogen can put it further. Its conduction edge passes over up to as many empty levels that are spread over fewer than ten atoms.", "run_times": ["r²SCAN and HSE06 on the channel's crystal (4 atoms): 11 s on 16 vCPUs (Intel Xeon).", "melt, quench and vibrations of the glass with PET-MAD, 6 runs (134 atoms): 2,686 to 6,058 s each on 4 vCPUs (AMD EPYC).", "r²SCAN relaxation of the glass in the DFT code, 6 runs (134 atoms): 223 to 582 s each on 16 vCPUs (Intel Xeon).", "levels of the glass in the DFT code, once with HSE06 and twice with dielectric-dependent PBE0, 6 runs (134 atoms): 601 to 1,921 s each on 16 vCPUs (AMD EPYC, Intel Xeon).", "melt and quench of the insulator on the channel with PET-MAD, 10 runs (327 atoms): 1,466 to 2,146 s each on 16 vCPUs (AMD EPYC).", "r²SCAN relaxation of the stack in the DFT code, 10 runs (417 atoms): 477 to 1,390 s each on 16 vCPUs (AMD EPYC, Intel Xeon)."]}